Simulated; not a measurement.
{"formula": "Ba3P2S8", "space_group": "P-3m1", "property": "surface energy and band edges", "of": {"face": "(1 0 -1 0)", "termination": "half a plane of Ba, with 2 S at 0.97 Å beneath it as cut"}, "method": {"name": "r²SCAN+rVV10 on a slab, with HSE06 for the band edges that are marked so", "program": "dft", "known_error": "In our tests on ten faces, ionisation energies were on average 0.4 eV off in HSE06 and 0.8 in r²SCAN, and up to 1.1 and 1.7 too low (MgO), and seven faces' affinities 0.3 and 0.4 eV off on average, and up to 0.9 and 1.2; the surface energy is untested."}, "notes": ["The cut leaves half of one plane on each side, and a face that ends in a whole plane can have very different values.", "The slab is bare and stoichiometric. A learned potential (PET-OMat) chose its cut and starting positions, from which r²SCAN+rVV10 relaxed it, with its middle held. A reconstruction may have been missed.", "The remaining notes are on the crystal's structure and ground state.", "The gap in r²SCAN+rVV10 is typically 20 to 30% too narrow, by our tests."], "caution": "Some of these results are doubtful; see the notes after them.", "values": {"surface_energy_J_per_m2": 0.43, "ionisation_energy_eV": 5.21, "electron_affinity_eV": 2.92, "ionisation_energy_hse06_eV": 5.59, "electron_affinity_hse06_eV": 2.6, "gap_at_face_eV": 2.28, "tensile_surface_stress_averaged_over_directions_N_per_m": 0.1, "outer_atoms_move_out_from_slab_middle_A": {"Ba": -0.8}}, "structure": {"cell": {"a": 6.623, "c": 8.668}, "sites": [["Ba", "1a", 0, 0, 0], ["Ba", "2d", "1/3", "2/3", 0.3688], ["P", "2d", "1/3", "2/3", 0.7828], ["S", "2d", "1/3", "2/3", 0.0149], ["S", "6i", 0.1689, 0.8311, 0.692]], "relaxed_in": "r²SCAN+rVV10", "starting_structure": "a calculated one from the Materials Project", "slab": {"atoms": 78, "thickness_A": 17.2, "surface_cell": {"a": 8.67, "b": 13.25, "gamma": 90.0}}}, "ground_state": {"method": "r²SCAN+rVV10", "program": "dft", "energy_above_hull_meV_per_atom": 0, "magnetic_order": "none"}, "notes_on_the_results": {"notes": ["Relaxed in a learned potential, the crystal itself gains a little by distorting, which may have lowered this surface energy by up to 0.02 J/m².", "The cut breaks 12.2 Ba–S (3.30 to 3.35 Å) bonds per nm², besides 5.2 Ba–S (3.83 Å) contacts, for the two new faces together."]}, "run_times": {"this_property": ["The learned potential PET-OMat, first guess at the structure, which DFT may not use (13 atoms): 8 s on 4 vCPUs (Intel Xeon).", "The learned potential PET-OMat, screening and relaxations of candidate slabs, 3 runs (at most 128 atoms): from 42 s (1 face) to 6.7 min (12 faces) on 16 vCPUs (AMD EPYC), summing to 8.7 min.", "r²SCAN+rVV10 relaxation in a fixed cell, 6 runs (cell with vacuum): from 14 s (26 atoms, 9 k-points, 6 steps) to 61 s (78 atoms, 4 k-points, 6 steps) on 16 vCPUs (AMD EPYC), summing to 3.1 min.", "r²SCAN+rVV10 single point, 8 runs: from 10 s (39 atoms, 16 k-points, cell with vacuum) to 37 s (78 atoms, 6 k-points, cell with vacuum) on 16 vCPUs (AMD EPYC), summing to 2.8 min.", "r²SCAN+rVV10 single point, 4 runs: from 8 s (13 atoms, 48 k-points) to 24 s (26 atoms, 16 k-points, cell with vacuum) on 4 vCPUs (AMD EPYC), summing to 63 s.", "r²SCAN+rVV10 single point with band energies, 3 runs (cell with vacuum): from 17 s (39 atoms, 16 k-points, bands at 7 k-points) to 90 s (78 atoms, 6 k-points, bands at 17 k-points) on 16 vCPUs (AMD EPYC), summing to 2.9 min.", "r²SCAN+rVV10 single point with band energies (13 atoms, 36 k-points, bands at 1 k-point): 9 s on 4 vCPUs (AMD EPYC).", "HSE06 single point with band energies (13 atoms, 36 k-points, bands at 2 k-points): 20 s on 16 vCPUs (AMD EPYC).", "HSE06 single point, 3 runs (cell with vacuum): from 83 s (26 atoms, 4 k-points) to 10 min (52 atoms, 2 k-points) on 16 vCPUs (AMD EPYC), summing to 21 min.", "Together these used 11 vCPU-hours.", "These runs were for 3 cuts of its faces together."]}}